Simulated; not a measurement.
{"series": "Sc through openings in graphene", "what_changes": "the opening", "about": "These values are gathered from the members' own records, and the series may have further members that aren't given here. A pair of members is compared in the methods that have both. The methods disagree on it if two put it in opposite orders, each by more than any stated margin, and it's otherwise too close to tell if one is within that margin. Signs are counted likewise. A percentage is null where the mean size is within the margin. Agreement between methods doesn't show that they're right.", "quantities": [{"quantity": "the barrier for one neutral atom to pass through, from where it lands on the upper face (0 where it falls into the opening; a low one can hide a deep trap, as it leaves out the energy to get away), in eV", "methods_and_checks": ["Plane-wave PAW DFT in our DFT code, on a neutral, free-standing sheet. r²SCAN+rVV10 (in TaS₂ and NbS₂, rev-vdW-DF2) relaxed the minima and paths, which the learned potential PET-MAD-S 1.6 proposed, and the other functionals are single points at its structures. The barriers are unchecked, as we found no measured one for a metal's passage through a known opening. Against related measurements, mostly on supported sheets or bulk crystals, r²SCAN+rVV10 missed two of our marks. Taking a top under the free atom's energy plus 0.3 eV as passable, it gave 4 of 5 reported outcomes (3 of them inferred with DFT's help), but not the only one that was blocked, Au at bilayer silica. For K on graphene it gave a binding 46% (0.46 eV) stronger, and a height just over 7% lower, than those on graphite, against marks of 25% and 7%. It met our marks on 6 bond lengths in graphene's holes (1.2% off on average; 4 are EXAFS fits of N-doped carbon powders) and on adatoms' sites and magnetism (5 of 6 right, but not Co's site). The search can miss a lower path or minimum. A second one, with other random starts and twice the effort, moved 5 of 58 random cases' barriers by over 0.1 eV: one down by 0.4 eV (53%), and four up by 8 to 14%. Another learned potential led DFT to a barrier over 0.1 eV lower in 2 of 27 (by 4 to 5%), and to such a deeper minimum in 1 of 28 (by 7% of its binding). Cells about twice as large moved 10 barriers by 0.05 eV on average (1.5% of their mean, but 45% of the smallest), and their binding energies by up to 7%, though the cases that depend most on the k-mesh weren't among them. In 4 cases VASP, on the same structures, differed by up to 0.02 eV in the barrier (at most 8%) and up to 0.13 eV in the binding energy (29% of that one)."], "members": [{"member": "a 21.8° tilt boundary of pentagons and heptagons", "r²SCAN+rVV10": 5.97, "HSE06+rVV10": 6.21, "rev-vdW-DF2": 5.67, "RPBE": 5.43}, {"member": "a Stone–Wales defect", "r²SCAN+rVV10": 4.5, "HSE06+rVV10": 4.81, "rev-vdW-DF2": 4.58, "RPBE": 4.48}, {"member": "no defect", "note": "In r²SCAN+rVV10 the cell's moment is 3 μB at the upper landing and 1 at the top, so the barrier assumes that the spin changes freely on the way.", "r²SCAN+rVV10": 7.37, "HSE06+rVV10": 7.76, "rev-vdW-DF2": 7.1, "RPBE": 6.65}, {"member": "a single C vacancy", "note": "In r²SCAN+rVV10 the opening holds the atom 5.0 eV more tightly than the perfect sheet does, so getting away costs more than passing.", "r²SCAN+rVV10": 4.31, "HSE06+rVV10": 4.43, "rev-vdW-DF2": 4.32, "RPBE": 4.25}, {"member": "a single C vacancy whose 3 rim atoms are replaced by N", "note": "In r²SCAN+rVV10 the opening holds the atom 4.8 eV more tightly than the perfect sheet does, so getting away costs more than passing. The program couldn't confirm that the top is a first-order saddle. A fresh run at the landing from above ended 0.07 eV over the relaxation's electronic state. The lower energy is given, and the other runs there started from the fresh one.", "r²SCAN+rVV10": 2.49, "HSE06+rVV10": 2.72, "rev-vdW-DF2": 2.31, "RPBE": 2.12}, {"member": "a divacancy", "note": "In r²SCAN+rVV10 the opening holds the atom 4.3 eV more tightly than the perfect sheet does, so getting away costs more than passing.", "r²SCAN+rVV10": 1.08, "HSE06+rVV10": 1.1, "rev-vdW-DF2": 1.08, "RPBE": 1.08}, {"member": "a divacancy rebuilt as three pentagons and three heptagons", "r²SCAN+rVV10": 5.09, "HSE06+rVV10": 5.37, "rev-vdW-DF2": 5.02, "RPBE": 4.99}, {"member": "a divacancy whose 4 rim atoms are replaced by N", "note": "In r²SCAN+rVV10 the opening holds the atom 7.1 eV more tightly than the perfect sheet does, so getting away costs more than passing.", "r²SCAN+rVV10": 1.06, "HSE06+rVV10": 0.96, "rev-vdW-DF2": 1.1, "RPBE": 1.11}, {"member": "a divacancy whose 4 rim atoms are replaced by N and O in turn", "note": "In r²SCAN+rVV10 the opening holds the atom 3.9 eV more tightly than the perfect sheet does, so getting away costs more than passing.", "r²SCAN+rVV10": 0.71, "HSE06+rVV10": 0.71, "rev-vdW-DF2": 0.65, "RPBE": 0.73}, {"member": "a divacancy whose 4 rim atoms are replaced by O", "note": "In r²SCAN+rVV10 the opening holds the atom 3.2 eV more tightly than the perfect sheet does, so getting away costs more than passing.", "r²SCAN+rVV10": 0.78, "HSE06+rVV10": 0.91, "rev-vdW-DF2": 0.76, "RPBE": 0.67}, {"member": "a divacancy whose 4 rim atoms each carry one H", "note": "In r²SCAN+rVV10 the opening holds the atom 1.0 eV more tightly than the perfect sheet does, so getting away costs more than passing.", "r²SCAN+rVV10": 0.74, "HSE06+rVV10": 0.82, "rev-vdW-DF2": 0.61, "RPBE": 0.63}, {"member": "a trivacancy", "note": "In r²SCAN+rVV10 the opening holds the atom 5.8 eV more tightly than the perfect sheet does, so getting away costs more than passing.", "r²SCAN+rVV10": 0.08, "HSE06+rVV10": 0.04, "rev-vdW-DF2": 0.12, "RPBE": 0.17}, {"member": "a four-atom hole (one C and its three neighbours)", "note": "A trap lies on the path, out of which the atom has to climb about 1.0 eV in r²SCAN+rVV10, more than the barrier from above. In r²SCAN+rVV10 the opening holds the atom 4.1 eV more tightly than the perfect sheet does, so getting away costs more than passing.", "r²SCAN+rVV10": 0.1, "HSE06+rVV10": 0.2, "rev-vdW-DF2": 0.09, "RPBE": 0.18}, {"member": "a four-atom hole (one C and its three neighbours) whose 6 rim atoms each carry one H", "note": "In r²SCAN+rVV10 the opening holds the atom 1.7 eV more tightly than the perfect sheet does, so getting away costs more than passing.", "r²SCAN+rVV10": 0.19, "HSE06+rVV10": 0.21, "rev-vdW-DF2": 0.2, "RPBE": 0.29}, {"member": "a six-atom hole (one ring)", "note": "From above the atom relaxes as far as it does from below, so no barrier was found on the way in. What holds it back is the depth of its minimum. In r²SCAN+rVV10 the opening holds the atom 7.3 eV more tightly than the perfect sheet does, so getting away costs more than passing.", "r²SCAN+rVV10": 0.0}, {"member": "a six-atom hole (one ring) whose 6 rim atoms are replaced by N", "note": "From above the atom relaxes as far as it does from below, so no barrier was found on the way in. What holds it back is the depth of its minimum. In r²SCAN+rVV10 the opening holds the atom 5.9 eV more tightly than the perfect sheet does, so getting away costs more than passing.", "r²SCAN+rVV10": 0.0}, {"member": "a six-atom hole (one ring) whose 6 rim atoms are replaced by O", "note": "From above the atom relaxes as far as it does from below, so no barrier was found on the way in. What holds it back is the depth of its minimum. In r²SCAN+rVV10 the opening holds the atom 0.5 eV more tightly than the perfect sheet does, so getting away costs more than passing.", "r²SCAN+rVV10": 0.0}, {"member": "a six-atom hole (one ring) whose 6 rim atoms each carry one F", "note": "A trap lies on the path, out of which the atom has to climb about 5.4 eV in r²SCAN+rVV10, more than the barrier from above. In r²SCAN+rVV10 the opening holds the atom 0.7 eV more tightly than the perfect sheet does, so getting away costs more than passing.", "r²SCAN+rVV10": 0.27, "HSE06+rVV10": 0.38, "rev-vdW-DF2": 0.24, "RPBE": 0.23}, {"member": "a six-atom hole (one ring) whose 6 rim atoms each carry one H", "r²SCAN+rVV10": 0.99, "HSE06+rVV10": 1.24, "rev-vdW-DF2": 1.0, "RPBE": 1.01}], "agreement": {"margin": 0.1, "all methods": {"on_each_member's_sign": {"agree": 14, "disagree": 0, "too_close_to_tell": 2}, "on_each_pair's_order": {"agree": 107, "disagree": 0, "too_close_to_tell": 13}}, "HSE06+rVV10 against r²SCAN+rVV10": {"on_each_member's_sign": {"agree": 14, "disagree": 0, "too_close_to_tell": 2}, "on_each_pair's_order": {"agree": 110, "disagree": 0, "too_close_to_tell": 10}, "mean_difference": 0.134, "mean_absolute_difference_as_percent_of_the_mean_size": 6.8, "mean_absolute_difference_in_changes_between_members_as_percent_of_their_mean_size": 6.2}, "rev-vdW-DF2 against r²SCAN+rVV10": {"on_each_member's_sign": {"agree": 14, "disagree": 0, "too_close_to_tell": 2}, "on_each_pair's_order": {"agree": 110, "disagree": 0, "too_close_to_tell": 10}, "mean_difference": -0.055, "mean_absolute_difference_as_percent_of_the_mean_size": 3.5, "mean_absolute_difference_in_changes_between_members_as_percent_of_their_mean_size": 4.6}, "RPBE against r²SCAN+rVV10": {"on_each_member's_sign": {"agree": 14, "disagree": 0, "too_close_to_tell": 2}, "on_each_pair's_order": {"agree": 109, "disagree": 0, "too_close_to_tell": 11}, "mean_difference": -0.107, "mean_absolute_difference_as_percent_of_the_mean_size": 6.8, "mean_absolute_difference_in_changes_between_members_as_percent_of_their_mean_size": 9.1}}}, {"quantity": "the atom's binding energy in the deepest minimum that was found at the opening with the sheet's atoms in their places, from the free atom (positive where it binds), in eV", "methods_and_checks": ["Plane-wave PAW DFT in our DFT code, on a neutral, free-standing sheet. r²SCAN+rVV10 (in TaS₂ and NbS₂, rev-vdW-DF2) relaxed the minima and paths, which the learned potential PET-MAD-S 1.6 proposed, and the other functionals are single points at its structures. The barriers are unchecked, as we found no measured one for a metal's passage through a known opening. Against related measurements, mostly on supported sheets or bulk crystals, r²SCAN+rVV10 missed two of our marks. Taking a top under the free atom's energy plus 0.3 eV as passable, it gave 4 of 5 reported outcomes (3 of them inferred with DFT's help), but not the only one that was blocked, Au at bilayer silica. For K on graphene it gave a binding 46% (0.46 eV) stronger, and a height just over 7% lower, than those on graphite, against marks of 25% and 7%. It met our marks on 6 bond lengths in graphene's holes (1.2% off on average; 4 are EXAFS fits of N-doped carbon powders) and on adatoms' sites and magnetism (5 of 6 right, but not Co's site). The search can miss a lower path or minimum. A second one, with other random starts and twice the effort, moved 5 of 58 random cases' barriers by over 0.1 eV: one down by 0.4 eV (53%), and four up by 8 to 14%. Another learned potential led DFT to a barrier over 0.1 eV lower in 2 of 27 (by 4 to 5%), and to such a deeper minimum in 1 of 28 (by 7% of its binding). Cells about twice as large moved 10 barriers by 0.05 eV on average (1.5% of their mean, but 45% of the smallest), and their binding energies by up to 7%, though the cases that depend most on the k-mesh weren't among them. In 4 cases VASP, on the same structures, differed by up to 0.02 eV in the barrier (at most 8%) and up to 0.13 eV in the binding energy (29% of that one)."], "members": [{"member": "a 21.8° tilt boundary of pentagons and heptagons", "r²SCAN+rVV10": 2.65, "HSE06+rVV10": 2.34, "rev-vdW-DF2": 2.59, "RPBE": 1.95}, {"member": "a Stone–Wales defect", "r²SCAN+rVV10": 3.16, "HSE06+rVV10": 2.89, "rev-vdW-DF2": 3.17, "RPBE": 2.51}, {"member": "no defect", "r²SCAN+rVV10": 1.56, "HSE06+rVV10": 1.2, "rev-vdW-DF2": 1.55, "RPBE": 0.86}, {"member": "a single C vacancy", "r²SCAN+rVV10": 6.51, "HSE06+rVV10": 6.42, "rev-vdW-DF2": 6.54, "RPBE": 5.89}, {"member": "a single C vacancy whose 3 rim atoms are replaced by N", "note": "The program couldn't confirm that the top is a first-order saddle. A fresh run at the landing from above ended 0.07 eV over the relaxation's electronic state. The lower energy is given, and the other runs there started from the fresh one.", "r²SCAN+rVV10": 6.31, "HSE06+rVV10": 5.97, "rev-vdW-DF2": 6.24, "RPBE": 5.4}, {"member": "a divacancy", "r²SCAN+rVV10": 5.89, "HSE06+rVV10": 5.66, "rev-vdW-DF2": 5.28, "RPBE": 4.41}, {"member": "a divacancy rebuilt as three pentagons and three heptagons", "r²SCAN+rVV10": 3.86, "HSE06+rVV10": 3.76, "rev-vdW-DF2": 3.65, "RPBE": 2.99}, {"member": "a divacancy whose 4 rim atoms are replaced by N", "r²SCAN+rVV10": 8.63, "HSE06+rVV10": 8.3, "rev-vdW-DF2": 8.35, "RPBE": 7.41}, {"member": "a divacancy whose 4 rim atoms are replaced by N and O in turn", "r²SCAN+rVV10": 5.42, "HSE06+rVV10": 5.13, "rev-vdW-DF2": 5.14, "RPBE": 4.18}, {"member": "a divacancy whose 4 rim atoms are replaced by O", "note": "In its deepest minimum the guest has opened a bond of the sheet, and pushed one O 1.5 Å from its site. That minimum still counts, as each atom keeps at least half of its bonds.", "r²SCAN+rVV10": 4.74, "HSE06+rVV10": 4.22, "rev-vdW-DF2": 4.54, "RPBE": 3.77}, {"member": "a divacancy whose 4 rim atoms each carry one H", "r²SCAN+rVV10": 2.6, "HSE06+rVV10": 2.3, "rev-vdW-DF2": 2.56, "RPBE": 1.88}, {"member": "a trivacancy", "r²SCAN+rVV10": 7.4, "HSE06+rVV10": 7.16, "rev-vdW-DF2": 6.97, "RPBE": 5.99}, {"member": "a four-atom hole (one C and its three neighbours)", "r²SCAN+rVV10": 5.7, "HSE06+rVV10": 5.34, "rev-vdW-DF2": 5.1, "RPBE": 4.12}, {"member": "a four-atom hole (one C and its three neighbours) whose 6 rim atoms each carry one H", "r²SCAN+rVV10": 3.21, "HSE06+rVV10": 2.91, "rev-vdW-DF2": 3.17, "RPBE": 2.49}, {"member": "a six-atom hole (one ring)", "r²SCAN+rVV10": 8.85, "HSE06+rVV10": 8.88, "rev-vdW-DF2": 9.55, "RPBE": 8.93}, {"member": "a six-atom hole (one ring) whose 6 rim atoms are replaced by N", "r²SCAN+rVV10": 7.46, "HSE06+rVV10": 6.81, "rev-vdW-DF2": 7.38, "RPBE": 6.72}, {"member": "a six-atom hole (one ring) whose 6 rim atoms are replaced by O", "r²SCAN+rVV10": 2.04, "HSE06+rVV10": 1.61, "rev-vdW-DF2": 1.86, "RPBE": 1.22}, {"member": "a six-atom hole (one ring) whose 6 rim atoms each carry one F", "note": "In r²SCAN+rVV10 a minimum with an atom of the sheet out of its place lies 5.11 eV deeper.", "r²SCAN+rVV10": 2.23, "HSE06+rVV10": 1.85, "rev-vdW-DF2": 2.23, "RPBE": 1.57}, {"member": "a six-atom hole (one ring) whose 6 rim atoms each carry one H", "r²SCAN+rVV10": 1.9, "HSE06+rVV10": 1.61, "rev-vdW-DF2": 1.9, "RPBE": 1.31}], "agreement": {"margin": 0.1, "all methods": {"on_each_member's_sign": {"agree": 19, "disagree": 0}, "on_each_pair's_order": {"agree": 165, "disagree": 1, "too_close_to_tell": 5}}, "HSE06+rVV10 against r²SCAN+rVV10": {"on_each_member's_sign": {"agree": 19, "disagree": 0}, "on_each_pair's_order": {"agree": 167, "disagree": 0, "too_close_to_tell": 4}, "mean_difference": -0.303, "mean_absolute_difference_as_percent_of_the_mean_size": 6.5, "mean_absolute_difference_in_changes_between_members_as_percent_of_their_mean_size": 5.9}, "rev-vdW-DF2 against r²SCAN+rVV10": {"on_each_member's_sign": {"agree": 19, "disagree": 0}, "on_each_pair's_order": {"agree": 166, "disagree": 0, "too_close_to_tell": 5}, "mean_difference": -0.124, "mean_absolute_difference_as_percent_of_the_mean_size": 4.2, "mean_absolute_difference_in_changes_between_members_as_percent_of_their_mean_size": 10.4}, "RPBE against r²SCAN+rVV10": {"on_each_member's_sign": {"agree": 19, "disagree": 0}, "on_each_pair's_order": {"agree": 165, "disagree": 0, "too_close_to_tell": 6}, "mean_difference": -0.869, "mean_absolute_difference_as_percent_of_the_mean_size": 18.5, "mean_absolute_difference_in_changes_between_members_as_percent_of_their_mean_size": 15.2}}}]}